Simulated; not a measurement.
{"capacitor": "A film of polar (Pca2₁) Hf₀.₅Zr₀.₅O₂ (001), 8 cation planes thick, at the polar bulk's lattice, between Ti-ended TiN(111) electrodes, with 1/2 H added for each outermost cation at the top face", "model": "It's a periodic stack at 0 K, which starts as one domain with abrupt, coherent interfaces, though the search may move their outermost anions. One slab of the electrode joins the film's top to the next image's bottom, which shorts the capacitor. The cell's area is 79.2 Å², each plane has 6 of the film's cations, and the electrodes are strained onto it. The alloy is one ordered arrangement, with the same composition in every layer, so its gap can differ from a random alloy's. Unless a change is named, the film starts stoichiometric, with each face ending in half of a plane of O, one for each outermost cation. Polarisation is counted from the cubic fluorite's, with every O kept between its two planes of cations.", "method": "Plane-wave PAW DFT in VASP 6.6.1 at 520 eV, with 2 irreducible k-points, Gaussian smearing of 0.15 eV and no spin. For each face the learned potential PET-MAD proposed structures, from a basin-hopping search of the registry and the outermost atoms' places, at one orientation of the electrode. Where it found several low ones, they were ranked by three DFT steps each, in a film of 6 cation planes whose middle was held as in the bulk. The whole stack's atoms and its third cell vector were then relaxed in r²SCAN+rVV10, with PET-MAD proposing the steps. Every other method is a single point on that structure. A barrier is the distance from the Fermi level to the film's band edge, extrapolated to its outermost cations along the straight line of the electrostatic potential at its middle's atoms, whose slope is the field. In a polar (001) fluorite that line is fitted with a tail from each face, which falls to 31% a plane, so its field is the one that the middle would have without the faces' distortions. r²SCAN+rVV10's edges are those of a crystal that repeats the film's middle, on a Γ-centred mesh and without spin–orbit coupling. Each other method's edges are those, moved by its difference from r²SCAN+rVV10 in the bulk. r²SCAN+rVV10, PBEsol, LDA and RPBE, whose gaps are too small, are each self-consistent in the whole stack, as is TASK, whose gap is wider. The values with HSE06's edges keep r²SCAN+rVV10's potential and Fermi level in the stack. The polarisation is the Berry phase of the crystal that repeats the middle, and the displacement field adds the electrons' response to the film's field, by PBEsol's optical permittivity. A layer's offset is null where it lacks a fifth or more of the bulk's anions. A contact is a pair within 1.2 times the sum of its covalent radii, and isn't a bond where anions lie between two metals.", "known_errors": "These ideal interfaces miss our marks against measured ones, which are rough, oxidised and full of defects. Our 52 barriers with HSE06's edges are a mean of 0.6 eV (28%) off, counting three that we couldn't calculate as wholly wrong, and their changes between electrodes 0.47 eV (94%), with 71% of signs right. In GaN the Fermi level always came out too near the valence band, by up to 1.2 eV. In our own tests, HSE06 in the whole stack differed from its edges alone by a mean of 0.15 eV, and by up to 0.7 (25%). An electrode twice as thick moved two stacks' barriers by up to 0.07 eV (3%), and Quantum ESPRESSO matched VASP's PBEsol barriers to a mean of 0.01 eV (under 1%). The barriers' changes on switching also miss our mark. Eight are a mean of 0.7 eV (130%) from measured ones, which is worse than guessing no change. SrRuO₃'s screening length on BaTiO₃ is 2.1 and 3.4 times two measured ones. An electrode twice as thick moved two stacks' changes by 0.05 eV (14 and 10%). The four built-in voltages that we checked against measurements were a mean of 1.3 V (about 190%) off, and two had the wrong sign. These energies have no measured values to be checked against. Faces of nearly the same energy can have very different barriers, and the search can miss a lower one. Between HfO₂, Hf₀.₅Zr₀.₅O₂ and ZrO₂ on one electrode, beyond the usual shift between those films, 30% of the barriers differed by over 0.25 eV (14% of their mean), and the worst by 2.5 eV, which can reverse the change on switching. So such a difference may come from the face that was found, and not from the film or electrode.", "numerical_checks": {"polarised_upwards": "The relaxation took 8 DFT points, and left a largest force of 0.027 eV/Å. With the faces' tails fitted, r²SCAN+rVV10's voltage across the film, as the top's barrier less the bottom's, is 0.46 V, where a plain line gives 0.31. A single point with spin ended with moments of up to 0.28 µB, on Ti, and an energy 0.065 eV a cell lower. A finer k-mesh moves PBEsol's barriers by up to 0.015 eV (0.4% of its gap), and the voltage across the film from 0.443 to 0.466 V (by 5%). Spin moves r²SCAN+rVV10's barriers by up to 0.014 eV (0.3% of its gap), and the voltage across the film from 0.462 to 0.460 V (by 0%).", "polarised_downwards": "The relaxation took 11 DFT points, and left a largest force of 0.025 eV/Å. With the faces' tails fitted, r²SCAN+rVV10's voltage across the film, as the top's barrier less the bottom's, is 0.60 V, where a plain line gives 0.42. A single point with spin ended with moments of up to 0.27 µB, on Ti, and an energy 0.103 eV a cell lower. A finer k-mesh moves PBEsol's barriers by up to 0.005 eV (0.1% of its gap), and the voltage across the film from 0.532 to 0.527 V (by 1%). Spin moves r²SCAN+rVV10's barriers by up to 0.052 eV (1.1% of its gap), and the voltage across the film from 0.598 to 0.550 V (by 8%)."}, "the_film's_bulk": {"lattice": "stress-free", "atoms_in_its_cell": 12, "that_cell's_r²SCAN+rVV10_edges_A": [5.245, 5.035, 5.057], "angles_deg": [90.0, 90.0, 90.0], "gaps_eV": {"r²SCAN+rVV10": 4.59, "PBEsol": 4.03, "LDA": 3.97, "RPBE": 4.14, "TASK": 5.33, "HSE06": 5.75}, "the_polar_phase's_r²SCAN+rVV10_polarisation_across_the_film_uC_per_cm2": 54.7, "its_PBEsol_optical_permittivity": 5.22}, "the_electrodes": {"crystal": "rock-salt TiN", "face": "Ti-ended TiN(111)", "r²SCAN+rVV10_bulk_a_b_c_A": [4.222, 4.222, 4.222], "principal_strains_to_fit_the_film_percent": [1.4, 1.2], "atomic_planes": 7, "atoms_in_its_first_plane": {"Ti": 10}}, "on_switching": {"about": "Each polarity has its own lowest interfaces, so these include any change in their bonding or registry, which a real electrode may not follow. The effective screening length is ε₀ times the barrier's change over the displacement field's, and is negative where that bonding outweighs the imperfect screening.", "the_bottom_electrode": {"electron_barrier_with_the_polarisation_pointing_away_less_towards_it_eV": {"r²SCAN+rVV10": 0.6, "PBEsol": 0.5, "LDA": 0.48, "RPBE": 0.53, "TASK": 0.71, "the_methods_agree_in_sign": "yes", "PBEsol_on_a_finer_k-mesh": 0.49, "r²SCAN+rVV10_with_spin": 0.6}, "r²SCAN+rVV10_effective_screening_length_A": 0.05}, "the_top_electrode": {"electron_barrier_with_the_polarisation_pointing_away_less_towards_it_eV": {"r²SCAN+rVV10": -0.47, "PBEsol": -0.41, "LDA": -0.4, "RPBE": -0.44, "TASK": -0.55, "the_methods_agree_in_sign": "yes", "PBEsol_on_a_finer_k-mesh": -0.43, "r²SCAN+rVV10_with_spin": -0.51}, "r²SCAN+rVV10_effective_screening_length_A": -0.039}, "built-in_voltage_as_the_top's_electron_barrier_less_the_bottom's_interpolated_to_no_displacement_field_V": {"r²SCAN+rVV10": 0.54, "PBEsol": 0.49, "LDA": 0.49, "RPBE": 0.51, "TASK": 0.59, "the_methods_agree_in_sign": "yes"}, "mean_of_the_two_electron_barriers_upwards_less_downwards_eV": {"r²SCAN+rVV10": 0.54, "PBEsol": 0.46, "LDA": 0.44, "RPBE": 0.49, "TASK": 0.63, "the_methods_agree_in_sign": "yes"}, "energy_polarised_upwards_less_downwards_J_per_m2": {"r²SCAN+rVV10": -0.02, "PBEsol": 0.08, "LDA": 0.21, "RPBE": -0.14, "the_methods_agree_in_sign": "no", "PBEsol_on_a_finer_k-mesh": 0.08, "r²SCAN+rVV10_with_spin": -0.02}, "r²SCAN+rVV10_voltage_on_the_top_electrode_that_would_make_both_equally_stable_to_first_order_V": 0.02}, "what_the_change_does": {"about": "These are against the same capacitor with no change. The changed face was searched afresh, so they include any change in its reconstruction or registry, which can outweigh a small change's own effect. The H comes from H₂ at 0 K, with no zero-point energy or correction of the molecule's binding.", "without_the_change": "It stays polar, with 90% of the bulk's polarisation across its middle, though at a face it became distorted.", "polarised_upwards": {"outcome": "It stays polar, with 107% of the bulk's polarisation across its middle.", "shift_of_the_top's_electron_barrier_eV": {"r²SCAN+rVV10": 1.08, "PBEsol": 0.96, "LDA": 0.94, "RPBE": 1.0, "TASK": 1.24, "the_methods_agree_in_sign": "yes"}, "energy_of_the_change_eV_for_each_atom_added": {"r²SCAN+rVV10": -0.65, "PBEsol": -0.56, "LDA": -0.54, "RPBE": -0.59, "the_methods_agree_in_sign": "yes", "PBEsol_on_a_finer_k-mesh": -0.55, "r²SCAN+rVV10_with_spin": -0.64}}, "polarised_downwards": {"outcome": "It stays polar, with 89% of the bulk's polarisation across its middle, though at a face it became distorted.", "shift_of_the_top's_electron_barrier_eV": {"r²SCAN+rVV10": 0.08, "PBEsol": 0.08, "LDA": 0.08, "RPBE": 0.07, "TASK": 0.05, "the_methods_agree_in_sign": "too close to tell"}, "energy_of_the_change_eV_for_each_atom_added": {"r²SCAN+rVV10": -0.61, "PBEsol": -0.68, "LDA": -0.88, "RPBE": -0.36, "the_methods_agree_in_sign": "yes", "PBEsol_on_a_finer_k-mesh": -0.68, "r²SCAN+rVV10_with_spin": -0.61}}}, "polarised_upwards": {"outcome": "It stays polar, with 107% of the bulk's polarisation across its middle.", "between_the_outermost_cation_planes_A": 17.6, "barriers_at_the_bottom_and_top_eV": {"HSE06's edges on r²SCAN+rVV10's line-up": {"for_electrons": [1.43, 1.89], "for_holes": [4.35, 3.89]}, "r²SCAN+rVV10": {"for_electrons": [1.01, 1.47], "for_holes": [3.62, 3.15]}, "PBEsol": {"for_electrons": [0.83, 1.27], "for_holes": [3.23, 2.78]}, "LDA": {"for_electrons": [0.79, 1.24], "for_holes": [3.21, 2.77]}, "RPBE": {"for_electrons": [0.88, 1.33], "for_holes": [3.29, 2.84]}, "TASK": {"for_electrons": [1.24, 1.74], "for_holes": [4.11, 3.61]}, "PBEsol_on_a_finer_k-mesh": {"for_electrons": [0.82, 1.28], "for_holes": [3.24, 2.78]}, "r²SCAN+rVV10_with_spin": {"for_electrons": [1.0, 1.46], "for_holes": [3.63, 3.17]}}, "upward_field_in_the_film_MV_per_cm": {"r²SCAN+rVV10": 2.6, "PBEsol": 2.5, "LDA": 2.5, "RPBE": 2.6, "TASK": 2.8}, "r²SCAN+rVV10_in_the_middle": {"upward_polarisation_of_its_structure_at_no_field_uC_per_cm2": 58.8, "upward_displacement_field_uC_per_cm2": 60.0, "strain_across_the_film_percent": -0.2}, "r²SCAN+rVV10_cation_planes_from_the_bottom": {"height_A": [0.0, 2.49, 5.02, 7.55, 10.07, 12.59, 15.11, 17.6], "cations'_offset_above_their_layer's_anions_A": [null, 0.3, 0.3, 0.31, 0.31, 0.31, 0.31, null], "that_offset_in_the_bulk_A": [0.29, 0.29, 0.29, 0.29, 0.29, 0.29, 0.29, 0.29], "states_at_the_Fermi_level_per_eV_and_cation": [0.21, 0.0096, 0.0011, 9.6e-05, 0.00011, 0.0015, 0.014, 0.23], "cations'_mean_Bader_charge_e": [2.22, 2.66, 2.67, 2.67, 2.67, 2.67, 2.66, 2.13]}, "r²SCAN+rVV10_interfaces": {"bottom": {"outermost_cations_to_the_electrode's_first_plane_A": 2.79, "that_plane's_buckling_A": 0.15, "outermost_non-metals'_heights_beyond_those_cations_A": {"O": [1.41, 1.46, 1.52, 1.53, 1.68, 1.69]}, "contacts_from_the_film_to_the_electrode": [{"pair": "O–Ti", "per_nm2": 22.7, "shortest_and_mean_A": [2.07, 2.15]}, {"pair": "Zr–Ti", "per_nm2": 13.9, "shortest_and_mean_A": [2.93, 3.48]}, {"pair": "Hf–Ti", "per_nm2": 13.9, "shortest_and_mean_A": [2.95, 3.47]}], "Bader_charge_of_the_electrode's_nearer_half_e_per_nm2": 6.22, "outermost_non-metals'_mean_Bader_charges_e": {"O": -1.4}, "search": "PET-MAD relaxed 192 structures, and DFT tried 4. In J/m² over the chosen one they had 0.05, 0.00, 0.08, 0.08 in r²SCAN+rVV10, roughly, and -0.01, 0.00, 0.02, 0.09 on PET-MAD."}, "top": {"outermost_cations_to_the_electrode's_first_plane_A": 2.58, "that_plane's_buckling_A": 0.26, "outermost_non-metals'_heights_beyond_those_cations_A": {"H": [0.97, 1.41, 1.62], "O": [0.37, 0.38, 0.54, 0.59, 1.03, 1.25]}, "contacts_from_the_film_to_the_electrode": [{"pair": "H–Ti", "per_nm2": 7.6, "shortest_and_mean_A": [1.77, 1.96]}, {"pair": "O–Ti", "per_nm2": 11.4, "shortest_and_mean_A": [2.01, 2.13]}, {"pair": "Zr–Ti", "per_nm2": 12.6, "shortest_and_mean_A": [2.84, 3.2]}, {"pair": "Hf–Ti", "per_nm2": 12.6, "shortest_and_mean_A": [2.86, 3.26]}], "Bader_charge_of_the_electrode's_nearer_half_e_per_nm2": 4.72, "outermost_non-metals'_mean_Bader_charges_e": {"H": -0.73, "O": -1.36}, "search": "PET-MAD relaxed 192 structures, and DFT tried 4. In J/m² over the chosen one they had 0.14, 0.11, 0.10, 0.00 in r²SCAN+rVV10, roughly, and -0.26, -0.24, -0.22, 0.00 on PET-MAD."}}, "r²SCAN+rVV10_structure": {"formula": "O96Hf24Zr24H3Ti40N30", "cell_A": [[5.245, 0.0, 0.0], [0.005, 15.105, 0.0], [1.127, -0.485, 30.091]], "only_these_atoms_are_printed": "those from 0.7 Å inside the outermost cations' planes to 3.7 Å outside", "atoms_x_y_z_A": "Ti 3.41 11.99 -2.87; Ti 0.79 10.48 -2.86; Ti 0.72 13.52 -2.84; Ti 0.76 4.48 -2.80; Ti 3.41 2.87 -2.79; Ti 3.26 15.01 -2.78; Ti 0.66 1.42 -2.77; Ti 3.32 8.99 -2.75; Ti 3.37 5.95 -2.74; Ti 0.76 7.46 -2.72; O 1.70 12.03 -1.69; O 4.32 10.56 -1.68; O 4.22 1.29 -1.53; O 1.44 14.96 -1.52; O 4.12 13.54 -1.46; O 1.44 9.05 -1.41; Hf 5.09 14.99 -0.06; Zr 2.55 2.43 -0.02; Zr 2.52 7.52 -0.02; Hf 5.17 4.93 -0.01; Hf 5.20 9.88 0.04; Zr 2.58 12.53 0.08; O 3.46 5.88 0.65; Hf 0.31 12.56 17.50; Hf 0.14 7.47 17.59; Zr 2.73 4.96 17.61; Zr 2.86 14.86 17.62; Hf 0.24 2.49 17.63; Zr 2.88 9.80 17.66; O 2.05 6.85 17.97; O 4.62 5.64 17.98; O 4.07 11.35 18.14; O 1.83 1.36 18.19; H 4.46 8.94 18.57; O 4.43 1.00 18.63; O 1.33 11.31 18.86; H 3.48 13.46 19.01; H 3.49 3.81 19.22; Ti 1.90 6.97 20.04; Ti 4.53 5.51 20.04; Ti 4.53 11.43 20.12; Ti 1.88 13.05 20.12; Ti 4.48 14.57 20.15; Ti 1.83 0.96 20.19; Ti 4.48 8.45 20.28; Ti 4.45 2.42 20.29; Ti 1.86 10.02 20.30; Ti 1.84 3.98 20.30; N 0.12 13.00 21.27; N 2.79 11.51 21.29"}}, "polarised_downwards": {"outcome": "It stays polar, with 89% of the bulk's polarisation across its middle, though at a face it became distorted.", "between_the_outermost_cation_planes_A": 17.46, "barriers_at_the_bottom_and_top_eV": {"HSE06's edges on r²SCAN+rVV10's line-up": {"for_electrons": [0.83, 1.43], "for_holes": [4.91, 4.31]}, "r²SCAN+rVV10": {"for_electrons": [0.41, 1.0], "for_holes": [4.17, 3.57]}, "PBEsol": {"for_electrons": [0.33, 0.86], "for_holes": [3.68, 3.15]}, "LDA": {"for_electrons": [0.32, 0.84], "for_holes": [3.64, 3.12]}, "RPBE": {"for_electrons": [0.34, 0.89], "for_holes": [3.78, 3.23]}, "TASK": {"for_electrons": [0.53, 1.19], "for_holes": [4.78, 4.12]}, "PBEsol_on_a_finer_k-mesh": {"for_electrons": [0.33, 0.86], "for_holes": [3.68, 3.16]}, "r²SCAN+rVV10_with_spin": {"for_electrons": [0.4, 0.95], "for_holes": [4.18, 3.63]}}, "upward_field_in_the_film_MV_per_cm": {"r²SCAN+rVV10": 3.4, "PBEsol": 3.0, "LDA": 3.0, "RPBE": 3.1, "TASK": 3.8}, "r²SCAN+rVV10_in_the_middle": {"upward_polarisation_of_its_structure_at_no_field_uC_per_cm2": -48.8, "upward_displacement_field_uC_per_cm2": -47.2, "strain_across_the_film_percent": 0.2}, "r²SCAN+rVV10_cation_planes_from_the_bottom": {"height_A": [0.0, 2.31, 4.82, 7.36, 9.89, 12.42, 14.96, 17.46], "cations'_offset_above_their_layer's_anions_A": [null, -0.17, -0.26, -0.26, -0.26, -0.26, -0.25, null], "that_offset_in_the_bulk_A": [-0.29, -0.29, -0.29, -0.29, -0.29, -0.29, -0.29, -0.29], "states_at_the_Fermi_level_per_eV_and_cation": [0.34, 0.06, 0.014, 0.0011, 0.00034, 0.0019, 0.021, 0.27], "nearest_phase_of_each_pair_of_neighbouring_layers": ["distorted", "polar downwards", "polar downwards", "polar downwards", "polar downwards", "polar downwards", "polar downwards"], "cations'_mean_Bader_charge_e": [1.96, 2.54, 2.64, 2.67, 2.67, 2.67, 2.66, 2.33]}, "r²SCAN+rVV10_interfaces": {"bottom": {"outermost_cations_to_the_electrode's_first_plane_A": 2.63, "that_plane's_buckling_A": 0.22, "outermost_non-metals'_heights_beyond_those_cations_A": {"O": [1.26, 1.27, 1.28, 1.28, 1.43, 1.53]}, "contacts_from_the_film_to_the_electrode": [{"pair": "O–Ti", "per_nm2": 22.7, "shortest_and_mean_A": [2.09, 2.18]}, {"pair": "Hf–Ti", "per_nm2": 12.6, "shortest_and_mean_A": [2.87, 3.27]}, {"pair": "Zr–Ti", "per_nm2": 12.6, "shortest_and_mean_A": [2.87, 3.3]}], "the_film_is_reconstructed_here": "Its atoms under the outermost cations lie up to 0.9 Å from the bulk's sites.", "Bader_charge_of_the_electrode's_nearer_half_e_per_nm2": 5.87, "outermost_non-metals'_mean_Bader_charges_e": {"O": -1.41}, "search": "PET-MAD relaxed 192 structures, and DFT tried 4. In J/m² over the chosen one they had 0.00, 0.08, 0.08, 0.11 in r²SCAN+rVV10, roughly, and 0.00, 0.01, 0.04, 0.08 on PET-MAD."}, "top": {"outermost_cations_to_the_electrode's_first_plane_A": 2.78, "that_plane's_buckling_A": 0.24, "outermost_non-metals'_heights_beyond_those_cations_A": {"H": [1.61, 1.69, 1.75], "O": [1.44, 1.45, 1.52, 1.53, 1.56, 1.63]}, "contacts_from_the_film_to_the_electrode": [{"pair": "H–Ti", "per_nm2": 11.4, "shortest_and_mean_A": [2.01, 2.07]}, {"pair": "O–Ti", "per_nm2": 22.7, "shortest_and_mean_A": [2.03, 2.16]}, {"pair": "Zr–Ti", "per_nm2": 12.6, "shortest_and_mean_A": [2.82, 3.41]}, {"pair": "Hf–Ti", "per_nm2": 12.6, "shortest_and_mean_A": [2.99, 3.44]}], "Bader_charge_of_the_electrode's_nearer_half_e_per_nm2": 7.97, "outermost_non-metals'_mean_Bader_charges_e": {"H": -0.78, "O": -1.4}, "search": "PET-MAD relaxed 192 structures, and DFT tried 4. In J/m² over the chosen one they had 0.00, 0.01, 0.07, 0.09 in r²SCAN+rVV10, roughly, and 0.00, 0.03, 0.16, 0.18 on PET-MAD."}}, "r²SCAN+rVV10_structure": {"formula": "O96Hf24Zr24H3Ti40N30", "cell_A": [[5.245, 0.0, 0.0], [0.005, 15.105, 0.0], [1.116, 0.831, 29.957]], "only_these_atoms_are_printed": "those from 0.7 Å inside the outermost cations' planes to 3.7 Å outside", "atoms_x_y_z_A": "N 0.11 12.03 -3.70; N 2.79 7.47 -3.70; N 0.13 8.99 -3.69; Ti 3.67 15.08 -2.73; Ti 1.01 1.48 -2.70; Ti 1.04 7.50 -2.67; Ti 1.04 13.56 -2.66; Ti 3.69 5.93 -2.66; Ti 3.57 3.00 -2.66; Ti 0.97 4.51 -2.62; Ti 3.54 12.02 -2.57; Ti 3.64 8.96 -2.57; Ti 0.99 10.51 -2.51; O 1.91 15.08 -1.53; O 4.49 1.49 -1.43; O 4.39 13.75 -1.28; O 1.81 3.08 -1.28; O 4.46 4.32 -1.27; O 1.84 12.06 -1.26; Zr 2.69 5.00 -0.13; Zr 2.69 10.10 -0.03; Hf 0.14 2.75 -0.02; Hf 0.13 12.43 -0.01; Hf 0.04 7.74 0.01; Zr 3.03 15.02 0.18; Hf 0.08 10.09 17.40; Hf 0.06 0.01 17.43; Zr 2.74 7.41 17.45; Zr 2.80 12.59 17.49; Zr 2.60 2.57 17.49; Hf 0.15 5.07 17.50; O 1.08 3.63 18.90; O 3.95 11.36 18.91; O 3.96 14.34 18.98; O 1.25 0.73 18.99; O 1.37 12.85 19.02; H 3.93 5.27 19.07; O 1.20 9.99 19.09; H 3.79 8.45 19.15; H 3.84 2.15 19.21; Ti 2.09 5.31 20.08; Ti 4.68 6.79 20.14; Ti 4.75 3.79 20.21; Ti 4.84 12.85 20.24; Ti 2.13 14.38 20.25; Ti 2.07 2.31 20.25; Ti 2.08 8.38 20.25; Ti 2.13 11.33 20.30; Ti 4.76 0.73 20.31; Ti 4.73 9.90 20.32"}}, "run_times": ["r²SCAN+rVV10 relaxation of the film's bulk crystal in VASP (12 atoms): 974 s on 32 vCPUs (AMD EPYC).", "r²SCAN+rVV10, PBEsol, LDA, RPBE, TASK band edges of the film's bulk crystal in VASP (12 atoms): 110 s on 32 vCPUs (AMD EPYC).", "HSE06 band edges of the film's bulk crystal in VASP (12 atoms): 2,856 s on 32 vCPUs (AMD EPYC).", "r²SCAN+rVV10 Berry phases and PBEsol optical permittivity of the film's bulk crystal in VASP (12 atoms): 1,084 s on 32 vCPUs (AMD EPYC).", "r²SCAN+rVV10 relaxation of an electrode's bulk crystal in VASP (8 atoms): 752 s on 16 vCPUs (AMD EPYC).", "r²SCAN+rVV10 relaxation and single points of a molecule in VASP (2 atoms): 117 s on 16 vCPUs (AMD EPYC).", "search for an interface's structure with the learned potential PET-MAD, 4 runs (142 to 145 atoms): 642 to 961 s each on 32 vCPUs (AMD EPYC, Intel Xeon).", "first relaxation of a capacitor with the learned potential PET-MAD, 18 runs (178 to 217 atoms): 18 to 47 s each on 8 vCPUs (AMD EPYC, Intel Xeon).", "r²SCAN+rVV10 relaxation of a capacitor in VASP, with steps from PET-MAD, 20 runs (178 to 217 atoms): 2,278 to 9,996 s each on 32 vCPUs (AMD EPYC, Intel Xeon).", "r²SCAN+rVV10 single point of a capacitor in VASP, with Bader charges by critic2, 3 runs (214 to 217 atoms): 2,504 to 8,303 s each on 32 vCPUs (AMD EPYC).", "PBEsol, LDA, RPBE single points of a capacitor in VASP, 3 runs (214 to 217 atoms): 2,378 to 7,537 s each on 32 vCPUs (AMD EPYC, Intel Xeon).", "PBEsol single point of a capacitor in VASP, 3 runs (214 to 217 atoms): 2,579 to 4,890 s each on 32 vCPUs (AMD EPYC).", "r²SCAN+rVV10 single point of a capacitor with spin in VASP, 3 runs (214 to 217 atoms): 4,615 to 8,253 s each on 32 vCPUs (AMD EPYC).", "TASK single point of a capacitor in VASP, 3 runs (214 to 217 atoms): 1,863 to 4,283 s each on 32 vCPUs (AMD EPYC).", "r²SCAN+rVV10 band edges and Berry phase of a crystal that repeats the film's middle in VASP, 3 runs (12 atoms): 70 to 80 s each on 32 vCPUs (AMD EPYC, Intel Xeon)."]}